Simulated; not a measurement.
{"formula": "Li2Si", "space_group": "R-3m", "property": "optical response and colour of a metal", "method": {"name": "r²SCAN", "program": "dft", "known_error": "In our tests on 21 metals, its reflectance near 633 nm missed the measured one by 4 percentage points in the median, but by 19 to 28 in copper, TiN and AuAl₂, and in an earlier test by 38 in VN."}, "notes": ["The spectrum is that of independent particles, without local fields or spin–orbit coupling. The free electrons' damping isn't calculated, but taken as 0.1 eV. The transitions between bands are smeared by 0.1 eV, and their lifetimes, which would smooth peaks and dips, are left out.", "A reflectance is a flat surface's at normal incidence, and the colour is that of its mirror reflection in daylight. They and ε are means over polarisations. The film is free-standing and has that mean ε, and the sunlight is AM1.5G. The sphere is far smaller than the wavelength, and a value for a range is a mean over photon energy. The dip is the lowest clear local minimum from 390 to 750 nm, and its place is only rough.", "The lowest plasmon is taken as the first energy at which ε₁ rises through zero with an ε₂ under 2, or under 5 if that zero is sharp. The strongest peak of energy loss can lie far higher.", "The remaining notes are on the crystal's structure and ground state.", "A real form can lie above another if it is made at high pressure or temperature. DFT can also misrank two forms, as r²SCAN puts rutile above anatase, and hcp Co above bcc."], "caution": "The crystal's structure or ground state is in some doubt; see the notes after the results.", "structure": {"cell": {"a": 4.343, "c": 18.48}, "sites": [["Li", "6c", 0, 0, 0.1448], ["Li", "6c", 0, 0, 0.2949], ["Si", "6c", 0, 0, 0.4387]], "relaxed_in": "r²SCAN", "starting_structure": "a calculated one from the Materials Project"}, "values": {"unscreened_plasma_energy_of_free_electrons_eV": 4.15, "least_unscreened_plasma_energy_over_polarisations_eV": 2.43, "polarisation_of_plasmon_and_onset": "across c", "lowest_plasmon_eV": 2.44, "interband_onset_eV": 0.61, "width_of_clear_window_above_plasmon_eV": 0.0, "reflectance_percent": {"450 nm": 18, "550 nm": 42, "633 nm": 53, "650 nm": 54}, "permittivity_at_633_nm": {"ε1": 2.3, "ε2": 2.8}, "dip_in_reflectance": {"wavelength_nm": 460, "reflectance_percent": 17}, "interband_ε2": {"0.5 eV": 0.04, "0.75 eV": 9.2, "1 eV": 8.6, "1.25 eV": 6.2, "1.5 eV": 7.3, "2 eV": 2.4, "3 eV": 6.2, "5 eV": 9.9}, "colour_CIELAB": {"L*": 71, "a*": 5, "b*": 34, "C*": 34}, "sunlight_absorbed_by_an_opaque_piece_percent": 53, "daylight_through_a_10_nm_film_percent": 60, "width_of_hyperbolic_range_eV": 0.44, "absorption_of_a_small_sphere_in_water_um2_per_um3": {"400 to 700 nm": 24, "700 to 1350 nm": 9.2}, "mean_interband_ε2_from_800_to_2500_nm": 6.8}, "ground_state": {"method": "r²SCAN", "program": "dft", "energy_above_hull_meV_per_atom": 37, "magnetic_order": "none"}, "notes_on_the_results": {"notes": ["The free electrons' plasma energy is 4.15 eV (4.8 across c and 2.4 along c). The plasmon is given for light polarised across c, where the crystal conducts best. With the transitions between bands, the lowest plasmon lies at 2.44 eV, where that polarisation's ε₁ rises through zero and ε₂, with the free electrons' part, is 1.6. By axis, the lowest plasmons are: 2.44 eV across c and 0.60 eV along c.", "Up to 8 eV, the mean ε₂ of the transitions between bands has local peaks of 12 at 0.9 eV, 7.8 at 2.4 eV and 13 at 4.6 eV. For light polarised across c, the ε₂ of the transitions between bands first reaches 1 at 0.61 eV. It is over 1 at the plasmon, so no clear window, in which it would stay under 1, opens there.", "At 633 nm, by axis, ε is −4.3 + 3.3i across c and 16 + 1.7i along c. Depending on the polarisation, it reflects 62% across c and 36% along c, a contrast of 27 points by the unrounded values.", "Between 0.5 and 5 eV, a small sphere of it in water absorbs with its most prominent peak at 2.09 eV, where its cross-section for each volume is 55 μm² per μm³ and ε is −2.9 + 2.5i for the polarisation that absorbs most. The sphere's plasmon needs ε₁ near −3.5 and a small ε₂.", "From 1.70 eV to 2.14 eV the crystal is hyperbolic: ε₁ is negative for one polarisation and positive for another, and in both larger in size than ε₂. The loss matters least at 1.92 eV, where ε is −4.8 + 3.6i across c and 15 + 1.8i along c. Its lower end is set by the negative ε₁, and just beyond it ε is −7.4 + 7.5i across c. Its upper end is set by the negative ε₁, and just beyond it ε is −2.3 + 2.3i across c. The next widest such range is from 0.97 to 1.20 eV.", "The remaining notes are on the crystal's structure and ground state.", "Another structure of this formula, one from OQMD in space group C2/m, lies 32 meV per atom below the crystal."]}, "run_times": {"this_property": ["r²SCAN single point with independent-particle optics (6 atoms, 700 k-points, 31 empty bands): 4.1 min on 4 vCPUs (AMD EPYC)."]}}